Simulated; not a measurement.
{"formula": "CoCO3", "space_group": "R-3c", "property": "relaxed structure and ground state", "method": {"name": "PBE+U (U = 3.32 eV on Co)", "program": "dft", "in_general": "The crystal is relaxed with density functional theory in a plane-wave PAW code, using PBE+U, with spin. That is PBE, a GGA functional, with Dudarev's U of 2.4 eV on V, 2.8 eV on Cr, 3.9 eV on Mn, 3.5 eV on Fe, 3.32 eV on Co, 6.2 eV on Ni, 4.38 eV on Mo and 6.2 eV on W. DFT starts from a learned potential's guess (PET-MAD or PET-OMat) where that lies near the starting structure, and from the starting structure too where the guess goes far. A few collinear magnetic orders are tried wherever a moment survives, and the relaxation keeps the starting symmetry unless such an order, or an order of the orbitals, lowers it. All this is at 0 K, for perfectly ordered crystals, without zero-point energy, spin–orbit coupling or long-range dispersion forces. Each U acts on the metal's d orbitals, made orthogonal to its neighbours' orbitals. The values are those that Wang et al. use (2021, Sci. Rep. 11, 15496), but we refitted V's, Cr's and Fe's to measured enthalpies, since theirs act on other orbitals and are too strong on these. With a U the d electrons can settle in several states. So where a magnetic ion's electrons have a choice of orbitals, or a magnet has little or no gap, the DFT code searches for the lowest state within the cell. Where its orbitals have less symmetry than the crystal, the atoms are free to follow.", "caveats": ["The reference energies of O₂, F₂, Cl₂ and each metal with a U, and most values of U, were fitted to measured formation enthalpies, which may have included this crystal's."]}, "caution": "Some of these results are doubtful; see the notes after them.", "structure": {"cell": {"a": 4.722, "c": 15.143}, "sites": [["Co", "6b", 0, 0, 0], ["C", "6a", 0, 0, 0.25], ["O", "18e", 0.2741, 0, 0.25]], "relaxed_in": "PBE+U (U = 3.32 eV on Co)", "starting_structure": "a measured one from the Crystallography Open Database", "before_relaxation": {"space_group": "R-3c", "cell": {"a": 4.662, "c": 14.963}, "sites": [["Co", "6b", 0, 0, 0], ["C", "6a", 0, 0, 0.25], ["O", "18e", 0.2766, 0, 0.25]]}}, "values": {"volume_Å3_per_atom": 9.75, "density_g_per_cm3": 4.05, "formation_energy_eV_per_atom": -1.581, "band_gap_eV": 2.81, "least_direct_gap_eV": 2.99, "magnetic_order": "antiferromagnetic", "net_spin_moment_μB_per_formula_unit": 0.0, "largest_atomic_spin_moment_μB": 2.61}, "measured": ["Measured at an unlisted temperature: a = 4.662 Å and c = 14.963 Å (Pertlik, Acta Crystallographica C, 1986; COD 9007713). The relaxed volume is 3.8% larger. In the measured cell, the relaxed fractional coordinates put every atom within 0.02 Å of its measured place."], "notes_on_the_results": {"notes": ["Relaxed CoCO₃: space group R-3c, 10 atoms in the primitive cell, 9.75 Å³ per atom, 4.05 g/cm³", "Neighbours: Co has 6 O at 2.14 Å [CoO₆ octahedron]. C has 3 O at 1.29 Å. O has 1 C at 1.29 Å and 2 Co at 2.14 Å. The shortest Co–Co distance is 3.72 Å.", "Formation energy: −1.581 eV per atom, from Co's fitted energy, graphite (space group P6_3/mmc) and O₂'s fitted energy.", "Magnetism: antiferromagnetic, with no net moment. Spins are opposed in all of the Co–Co pairs at 3.72 Å and in none at 4.72 Å. The spins form alternating (001) layers, 2.5 Å apart. The moments within atomic spheres, whose radii are about 0.4 of each atom's shortest bond and so grow with it, are Co ±2.61 μB.", "This is the lowest state found from seven collinear starts. On the structure relaxed from parallel spins, rougher runs with fewer k-points give the states these energies in meV per Co, by the share of Co–Co pairs that are opposed: this order (all at 3.72 Å and none at 4.72 Å), −11.0; 2/3 at 3.72 Å and 2/3 at 4.72 Å, −6.6; half at 3.72 Å and 2/3 at 4.72 Å, −5.8; half at 3.72 Å and none at 4.72 Å, −5.6; parallel, 0. With the full k-points, and relaxed only where that promised a gain, this state lies 11.0 meV per Co below parallel spins. Relaxing this order promised next to no gain, so its structure is the one to which the parallel start relaxed. The list leaves out further states, from −4.9 up.", "Occupations of the d shells' natural orbitals, out of 1 for each spin, with U = 3.32 eV on Co: Co, majority 1.00 × 3, 0.99 × 2 and minority 1.00 × 2, 0.12 × 2, 0.04.", "These electrons may settle in several states, and this is the lowest that a search found in this cell.", "Band gap (PBE+U): 2.81 eV, indirect, from the zone-boundary point k = (0, 0.5, 1) to the zone-boundary point k = (0, 0, 1.5). The least direct gap is 2.99 eV, at the zone-boundary point k = (0, 0.5, 1). Here k is in the reciprocal axes of the conventional cell."]}, "run_times": {"this_calculation": ["PBE+U single point, 19 runs: from 3 s (10 atoms, 4×4×4 k-mesh, spin-polarised, light settings) to 4.5 min (10 atoms, 108 k-points, spin-polarised) on 4 vCPUs, summing to 8.7 min.", "PBE+U single point (10 atoms, 96 k-points, spin-polarised): 10 s on 16 vCPUs (AMD EPYC).", "PBE+U search for the lowest filling of the orbitals, 4 runs (10 atoms, spin-polarised, light settings): from 5 s (25 k-points) to 40 s (30 k-points) on 4 vCPUs, summing to 86 s.", "PBE+U relaxation, 3 runs (10 atoms, spin-polarised): from 15 s (108 k-points, 5 steps) to 4.5 min (108 k-points, 11 steps) on 4 vCPUs, summing to 7.5 min.", "PBE+U single point with band energies (10 atoms, 432 k-points, bands at 139 k-points, spin-polarised): 6 s on 16 vCPUs (AMD EPYC).", "PBE+U single point with band energies (10 atoms, 432 k-points, bands at 51 k-points, spin-polarised): 44 s on 4 vCPUs (Intel Xeon).", "Together these used 77 vCPU-minutes."]}}